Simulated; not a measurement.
{"formula": "AuSbSe", "space_group": "Pca2_1", "property": "band gap", "method": {"name": "HSE06, without phonons or spin–orbit coupling, but for the values that name the coupling", "program": "dft", "known_error": "In our tests on 27 semiconductors to which it gave under 1 eV, HSE06 missed the measured gap by 0.2 eV on average."}, "notes": ["HSE06's band edges were sought on its k-mesh, at points where the ground state's bands lie at or near their edges, and where its own levels pointed to a narrower gap. So a place that symmetry doesn't fix is usually taken from those bands, and is only rough.", "The change that spin–orbit coupling makes to the gap is from HSE06 made self-consistent with it.", "Coordinates of k are in the reciprocal axes of the conventional cell."], "caution": "The crystal's structure or ground state is in some doubt; see the notes after the results.", "values": {"band_gap_eV": 0.61, "gap_type": "indirect", "valence_top_at": "near k = (0, 0, 0.3)", "conduction_bottom_at": "near k = (0, 0.48, 0.29)", "least_direct_gap_eV": 0.87, "least_direct_gap_at": "near k = (0, 0.4, 0.29)", "band_gap_with_spin_orbit_eV": 0.57, "least_direct_gap_with_spin_orbit_eV": 0.81}, "structure": {"cell": {"a": 8.351, "b": 6.231, "c": 6.003}, "sites": [["Au", "4a", 0.0037, 0.2469, 0], ["Sb", "4a", 0.1064, 0.3674, 0.4002], ["Se", "4a", 0.1006, 0.8681, 0.1133]], "relaxed_in": "r²SCAN+rVV10", "starting_structure": "a calculated one from the Alexandria database"}, "ground_state": {"method": "r²SCAN+rVV10", "program": "dft", "energy_above_hull_meV_per_atom": 31, "band_gap_eV": 0.4, "band_gap_with_spin_orbit_eV": 0.37, "magnetic_order": "none"}, "notes_on_the_results": {"notes": ["The remaining notes are on the crystal's structure and ground state.", "Another structure of this formula, one built by analogy with a form of AuSbTe, in space group C2/c, lies 30 meV per atom below the crystal."]}, "run_times": {"this_property": ["HSE06 single point with band energies, 2 runs (12 atoms): 16 s (18 k-points, bands at 4 k-points) and 43 s (64 k-points, bands at 5 k-points) on 16 vCPUs (AMD EPYC).", "HSE06+SOC single point with band energies (12 atoms, 18 k-points, bands at 4 k-points): 1.8 min on 32 vCPUs (AMD EPYC).", "Together these used 72 vCPU-minutes."]}}